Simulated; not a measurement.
{"formula": "UWB4", "space_group": "Cmmm", "property": "plasma frequency and Fermi velocity", "method": {"name": "r²SCAN", "program": "The DFT code and BoltzTraP2 26.3.1", "known_error": "In our tests on 28 metals, its plasma frequencies missed the measured ones by 13% in the median and were mostly too high, most of all in the magnets Fe and FeSn, at 1.7 and 2.6 times the measured."}, "notes": ["BoltzTraP2 interpolated the bands from 2535 irreducible k-points. The sums over the Fermi surface are at 300 K, without spin–orbit coupling. The plasma frequency is Drude's, unscreened. All electrons are taken to have one mean free path λ, which isn't calculated. Correlations that make electrons heavier are left out.", "In reality an actinide's 5f bands are much changed by spin–orbit coupling and by correlation, which are left out, so these figures are only a rough guide wherever those bands reach the Fermi level.", "These are the figures of the magnetic order that is given, and can change much with that order.", "The remaining notes are on the crystal's structure and ground state.", "A partly filled 5f shell has several states in r²SCAN, and a calculation can end in one that is up to 0.1 eV per atom above the lowest, with another gap and another ranking of the magnetic orders. In our tests, r²SCAN's volumes for metals with moments on uranium ran from 4% too small to 7% too large.", "DFT can miss strong correlation in the 5f bands of uranium, so the real states at the Fermi level may be quite different.", "r²SCAN can give a metal moments that are too large, or that the real one lacks, and can choose the wrong order."], "caution": "The crystal's structure or ground state is in some doubt; see the notes after the results.", "values": {"plasma_frequency_eV": 1.74, "rms_fermi_velocity_1e5_m_per_s": 1.84, "resistivity_times_mean_free_path_1e-16_ohm_m2": 31.9, "lowest_plasma_frequency_eV": 1.65, "highest_plasma_frequency_eV": 1.9, "resistivity_times_mean_free_path_along_best_axis_1e-16_ohm_m2": 27.8, "resistivity_times_mean_free_path_along_worst_axis_1e-16_ohm_m2": 35.5}, "structure": {"cell": {"a": 7.361, "b": 9.427, "c": 3.66}, "sites": [["U", "4i", 0, 0.2001, 0], ["W", "4g", 0.3216, 0, 0], ["B", "4h", 0.1208, 0, 0.5], ["B", "4j", 0, 0.4065, 0.5], ["B", "8q", 0.2249, 0.3415, 0.5]], "relaxed_in": "r²SCAN", "starting_structure": "a calculated one from the Materials Project"}, "ground_state": {"method": "r²SCAN", "program": "dft", "energy_above_hull_meV_per_atom": 0, "magnetic_order": "antiferromagnetic"}, "notes_on_the_results": {"notes": ["The plasma frequency is 1.90 eV along a, 1.66 along b and 1.65 along c, with a root mean square of 1.74.", "The resistivity times λ is 27.8 × 10⁻¹⁶ Ω m² along a, 33.6 along c and 35.5 along b, with a harmonic mean of 31.9.", "The remaining notes are on the crystal's structure and ground state.", "The ground state's moments on uranium are the spins alone, without the orbital moments that spin–orbit coupling brings. The real moments on uranium, and their order, may be quite different, and in many such metals they vanish."]}, "run_times": {"this_property": ["r²SCAN single point with band energies, 14 runs (24 atoms, 384 k-points, spin-polarised): from 88 s (bands at 60 k-points) to 3.2 min (bands at 507 k-points) on 16 vCPUs, summing to 36 min.", "BoltzTraP2, band interpolation and Boltzmann transport, 5 runs (24 atoms, 18 bands): from 4 s (60 irreducible k-points) to 47 s (2,535 irreducible k-points) on 4 vCPUs (Intel Xeon), summing to 71 s.", "Together these used 9.8 vCPU-hours."]}}